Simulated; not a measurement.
{"formula": "SrCu2O3", "space_group": "Cmmm", "property": "magnetic ground state among collinear orders", "method": {"name": "r²SCAN", "program": "dft", "known_error": "On insulators without a U in our tests, it told rightly whether a magnet has a net moment or is an antiferromagnet in 124 of 135, missed measured ordered moments by 0.4 μB on average, and gave an order to 9 of 22 that really have none."}, "notes": ["The moments are spins alone, and a site's is that within a sphere whose radius is about 0.4 of its atom's shortest bond.", "A label such as O2 counts that element's sites, in the structure's order.", "The measured crystal that matches it was made under high pressure, and may be only metastable at normal pressure."], "caution": "Some of these results are doubtful; see the notes after them.", "structure": {"cell": {"a": 3.92, "b": 11.526, "c": 3.504}, "sites": [["Sr", "2a", 0, 0, 0], ["Cu", "4j", 0, 0.3347, 0.5], ["O", "2c", 0.5, 0, 0.5], ["O", "4j", 0, 0.1703, 0.5]], "relaxed_in": "r²SCAN", "starting_structure": "a calculated one from the Materials Project"}, "values": {"magnetic_order": "antiferromagnetic", "kind_of_order_is_decided_in_this_method": true, "net_moment_μB_per_formula_unit": 0.0, "site_moments_μB": {"Cu": [0.51, -0.51], "O2": [0.07, -0.07]}, "list_of_orders": [{"order": "the ground state's order (spins opposed in half of the Cu–Cu pairs at 2.76 Å, all at 3.51 Å, all at 3.81 Å and all at 3.93 Å)", "energy_meV_per_magnetic_atom": -104}, {"order": "spins opposed in half of the Cu–Cu pairs at 2.76 Å, none at 3.51 Å, all at 3.81 Å and all at 3.93 Å", "energy_meV_per_magnetic_atom": -103}, {"order": "spins opposed in half of the Cu–Cu pairs at 2.76 Å, all at 3.51 Å, none at 3.81 Å and all at 3.93 Å", "energy_meV_per_magnetic_atom": -61}, {"order": "spins opposed in half of the Cu–Cu pairs at 2.76 Å, none at 3.51 Å, none at 3.81 Å and all at 3.93 Å", "energy_meV_per_magnetic_atom": -60}, {"order": "parallel spins (0.3 μB on Cu)", "energy_meV_per_magnetic_atom": 0}]}, "ground_state": {"method": "r²SCAN", "program": "dft", "energy_above_hull_meV_per_atom": 8}, "notes_on_the_results": {"notes": ["By their coarse meshes of k-points, the list's energies can be several meV off.", "The crystal's relaxation began in space group Pmmn with 12 atoms in the primitive cell, and ended within 0.03 Å of the higher symmetry of space group Cmmm.", "Spins are opposed in half of the Cu–Cu pairs at 2.77 Å and in all at 3.50 Å. The pairs that O bridges at over 140° are Cu–O–Cu at 3.81 Å (180°) and 3.92 Å (177°), all opposed.", "This is the lowest state found from 14 collinear starts. The list's distances and energies, per Cu, are from rougher runs with fewer k-points, on the structure relaxed from parallel spins. With the two compared states relaxed and with the full k-points, this state lies 105 meV per Cu below parallel spins. The list leaves out further states, from −0.5 up. In the list, the state at 0 is a metal.", "Without a U, the gap in r²SCAN of a compound with moments on an open d shell can be several times too narrow."]}}